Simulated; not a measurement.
{"formula": "PbMoO4", "space_group": "I4_1/a", "property": "Seebeck coefficient against doping and temperature", "of": {"carriers": "holes"}, "method": {"name": "Boltzmann equation at a constant relaxation time, on r²SCAN's bands with spin–orbit coupling", "program": "The DFT code and BoltzTraP2 26.3.1", "known_error": "In our only tests with gaps over 1 eV in r²SCAN, on three oxides and TiCoSb, whose gaps reach 2.2 eV, it fell short of all 14 measured coefficients, typically by a third."}, "notes": ["BoltzTraP2 interpolated the bands from 412 k-points that symmetry leaves distinct, and misses further points near the edges by about 1 meV.", "Each mass is that of one parabolic band with as many holes and the same conductivity or Seebeck coefficient.", "The values without an axis are for grains of all orientations side by side.", "While one sign of carrier conducts, the coefficient depends on how the relaxation time changes with energy, and not on its length. The second set of values has scattering in proportion to the density of states, which in doped crystals missed measurements by more, nearly always falling short, and sometimes had the wrong sign.", "Doping only moves the Fermi level in the static crystal's bands, which is crude at 10²¹ per cm³. Phonon drag and polarons are left out, and whether the crystal can be so doped or so heated isn't calculated.", "The remaining notes are on the crystal's structure and ground state.", "The gap in r²SCAN is typically 20 to 30% too narrow, by our tests.", "With spin–orbit coupling a gap in r²SCAN is usually too narrow, so it needn't be nearer the real one than the gap without."], "caution": "Some of these results are doubtful; see the notes after them.", "structure": {"origin_choice": 2, "cell": {"a": 5.455, "c": 12.065}, "sites": [["Pb", "4a", 0, 0.25, 0.125], ["Mo", "4b", 0, 0.25, 0.625], ["O", "16f", 0.1385, 0.0166, 0.7063]], "relaxed_in": "r²SCAN", "starting_structure": "a measured one from the Crystallography Open Database"}, "values": {"net_doping_per_cm3": [1e+18, 1e+19, 1e+20, 1e+21], "seebeck_coefficient_microvolt_per_K": {"300 K": [689, 491, 296, 120], "600 K": [764, 565, 367, 173], "900 K": [796, 597, 399, 200]}, "seebeck_coefficient_with_scattering_by_density_of_states_microvolt_per_K": {"300 K": [630, 432, 241, 99], "600 K": [746, 548, 352, 177], "900 K": [801, 603, 406, 216]}, "seebeck_coefficient_by_axis_microvolt_per_K": {"a": {"300 K": [692, 494, 299, 122], "600 K": [767, 568, 370, 176], "900 K": [798, 600, 402, 203]}, "c": {"300 K": [673, 475, 279, 102], "600 K": [742, 543, 345, 151], "900 K": [772, 574, 375, 176]}}, "conductivity_over_relaxation_time_1e18_per_ohm_m_s": {"300 K": [0.018, 0.18, 1.8, 17], "600 K": [0.016, 0.16, 1.6, 15], "900 K": [0.015, 0.15, 1.5, 14]}, "conductivity_over_relaxation_time_by_axis_1e18_per_ohm_m_s": {"a": {"300 K": [0.023, 0.23, 2.3, 22], "600 K": [0.021, 0.21, 2.1, 20], "900 K": [0.02, 0.2, 2.0, 19]}, "c": {"300 K": [0.008, 0.079, 0.78, 6.3], "600 K": [0.006, 0.06, 0.59, 5.2], "900 K": [0.005, 0.05, 0.5, 4.5]}}, "fermi_level_below_the_valence_band_top_eV": {"300 K": [-0.14, -0.08, -0.02, 0.07], "600 K": [-0.34, -0.22, -0.1, 0.04], "900 K": [-0.55, -0.38, -0.19, 0.01]}, "conductivity_mass_in_electron_masses": {"300 K": [1.5, 1.5, 1.6, 1.7], "600 K": [1.7, 1.7, 1.8, 1.8], "900 K": [1.9, 1.9, 1.9, 2.0]}, "seebeck_mass_in_electron_masses": {"300 K": [4.5, 4.5, 4.6, 4.5], "600 K": [4.1, 4.1, 4.0, 3.8], "900 K": [3.5, 3.5, 3.4, 3.2]}, "highest_power_factor_over_relaxation_time_1e10_W_per_m_K2_s": {"300 K": 25, "600 K": 46, "900 K": 58}, "doping_at_that_power_factor_per_cm3": {"300 K": 6e+20, "600 K": 1e+21, "900 K": 1e+21}, "seebeck_coefficient_at_that_power_factor_microvolt_per_K": {"300 K": 152, "600 K": 173, "900 K": 200}, "gap_of_these_bands_eV": 2.86}, "ground_state": {"method": "r²SCAN", "program": "dft", "energy_above_hull_meV_per_atom": 0, "magnetic_order": "none"}, "notes_on_the_results": {"notes": ["The bands have a gap of 2.86 eV, against a gap of 2.99 eV without spin–orbit coupling.", "Within 0.3 eV of their top, the valence bands have maxima at a point near k = (0.33, 0.42, 0) (4 valleys). Here k is in the reciprocal axes of the conventional cell. Valleys with a barrier of under 15 meV between them count as one.", "The highest power factor is sought among the dopings of 10¹⁷ to 10²¹ per cm³ that give the coefficient the carriers' own sign, and leave the Fermi level within 0.5 eV of the gap. At 600 and 900 K it is still rising at one of those limits.", "The remaining notes are on the crystal's structure and ground state.", "Learned potentials relaxed some other structures of this formula and put them higher, and DFT didn't calculate them, so one may still be lower."]}, "run_times": {"this_property": ["r²SCAN+SOC single point with band energies, 3 runs (12 atoms, 75 k-points): from 7 s (bands at 34 k-points) to 48 s (bands at 250 k-points) on 16 vCPUs (Intel Xeon), summing to 80 s.", "BoltzTraP2, band interpolation and Boltzmann transport (12 atoms, 9 bands, 412 irreducible k-points): 5 s on 4 vCPUs (Intel Xeon).", "BoltzTraP2, band interpolation and search for valleys (12 atoms, 9 bands, 412 irreducible k-points): 2 s on 4 vCPUs (Intel Xeon).", "Together these used 22 vCPU-minutes."]}}